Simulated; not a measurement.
{"formula": "Zn3Ta2O8", "space_group": "C2/c", "property": "surface energy and band edges", "of": {"face": "(0 0 1)", "termination": "half a plane of Zn, with O at 0.73 Å, O at 0.85 Å, Ta at 1.05 Å, 2 O at 1.20 Å, Zn at 2.10 Å, 2 O at 2.99 Å, Ta at 3.14 Å, O at 3.34 Å, O at 3.46 Å, 2 Zn at 4.23 Å and O at 5.00 Å beneath it as cut"}, "method": {"name": "r²SCAN on a slab, with HSE06 for the band edges that are marked so", "program": "dft", "known_error": "In our tests on ten faces, ionisation energies were on average 0.4 eV off in HSE06 and 0.8 in r²SCAN, and up to 1.1 and 1.7 too low (MgO), and seven faces' affinities 0.3 and 0.4 eV off on average, and up to 0.9 and 1.2; the surface energy is untested."}, "notes": ["The band edges are the crystal's own, and leave out the face's states in the gap.", "The cut leaves half of one plane on each side, and a face that ends in a whole plane can have very different values.", "The cut breaks 10.7 Zn–O (1.92 to 2.04 Å) and 5.4 Ta–O (2.01 Å) bonds per nm², for the two new faces together.", "The slab is bare and stoichiometric. A learned potential (PET-OMat) chose its cut and starting positions, from which r²SCAN relaxed it, with its middle held. A reconstruction may have been missed.", "The values leave out spin–orbit coupling.", "The remaining notes are on the crystal's structure and ground state.", "In a wide-gap oxide of Ti, V, Nb, Ta, Mo or W, the gap in r²SCAN is typically 0 to 15% below the measured edge of absorption, by our tests."], "caution": "Some of these results are doubtful; see the notes after them.", "values": {"surface_energy_J_per_m2": 1.02, "ionisation_energy_eV": 7.76, "electron_affinity_eV": 3.5, "ionisation_energy_hse06_eV": 8.58, "electron_affinity_hse06_eV": 3.12, "gap_at_face_eV": 4.09, "filled_surface_states_above_valence_top_eV": 0.17, "tensile_surface_stress_averaged_over_directions_N_per_m": 0.7, "outer_atoms_move_out_from_slab_middle_A": {"Zn": -0.82}}, "structure": {"cell": {"a": 8.865, "b": 8.411, "c": 9.504, "beta": 116.09}, "sites": [["Zn", "4e", 0, 0.2378, 0.25], ["Zn", "8f", 0.1579, 0.4778, 0.9954], ["Ta", "8f", 0.0813, 0.1424, 0.6272], ["O", "8f", 0.0401, 0.1014, 0.1045], ["O", "8f", 0.0547, 0.3639, 0.5905], ["O", "8f", 0.15, 0.1345, 0.8552], ["O", "8f", 0.1968, 0.3767, 0.3548]], "relaxed_in": "r²SCAN", "starting_structure": "a calculated one from the Materials Project", "slab": {"atoms": 78, "thickness_A": 25.6, "surface_cell": {"a": 6.11, "b": 6.11, "gamma": 93.0}}}, "ground_state": {"method": "r²SCAN", "program": "dft", "energy_above_hull_meV_per_atom": 0, "magnetic_order": "none"}, "notes_on_the_results": {"notes": ["Relaxing forms new Zn–O bonds of 2.05 Å in place of severed ones.", "It moves Zn atoms by up to 1.1 Å, so the values are of a face that has rearranged, and may no longer end as it was cut.", "Another cut of this face gives 1.02 J/m²."]}, "run_times": {"this_property": ["The learned potential PET-OMat, first guess at the structure, which DFT may not use (26 atoms): 8 s on 4 vCPUs (Intel Xeon).", "The learned potential PET-OMat, screening and relaxations of candidate slabs, 4 runs: from 3.1 min (at most 128 atoms, 1 face) to 13 min (at most 128 atoms, 15 faces) on 16 vCPUs, summing to 24 min.", "r²SCAN relaxation in a fixed cell, 8 runs (cell with vacuum): from 91 s (52 atoms, 6 k-points, 5 steps) to 11 min (156 atoms, 4 k-points, 4 steps) on 16 vCPUs, summing to 34 min.", "r²SCAN single point, 12 runs: from 12 s (52 atoms, 4 k-points, cell with vacuum) to 7.3 min (156 atoms, 9 k-points, cell with vacuum) on 16 vCPUs, summing to 18 min.", "r²SCAN single point, 4 runs: from 12 s (26 atoms, 48 k-points) to 49 s (52 atoms, 4 k-points, cell with vacuum) on 4 vCPUs (AMD EPYC), summing to 1.7 min.", "r²SCAN single point with band energies, 4 runs (cell with vacuum): from 2.1 min (78 atoms, 12 k-points, bands at 17 k-points) to 19 min (156 atoms, 9 k-points, bands at 16 k-points) on 16 vCPUs (AMD EPYC), summing to 25 min.", "r²SCAN single point with band energies, 2 runs (26 atoms, bands at 1 k-point): 10 s (18 k-points) and 13 s (30 k-points) on 4 vCPUs (AMD EPYC).", "HSE06 single point with band energies (26 atoms, 18 k-points, bands at 2 k-points): 1.7 min on 16 vCPUs (AMD EPYC).", "HSE06 single point, 3 runs (52 atoms, 4 k-points, cell with vacuum): 11 to 16 min each on 16 vCPUs (AMD EPYC), summing to 40 min.", "HSE06 single point (104 atoms, 4 k-points, cell with vacuum): 2.5 h on 32 vCPUs (AMD EPYC).", "Together these used 118 vCPU-hours.", "These runs were for 4 cuts of its faces together."]}}